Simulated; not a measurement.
{"material": "amorphous SiO₂/largely crystalline HfO₂ with an oxide layer of 50% Nb and 50% Y", "family": "dipole layers between amorphous silica and largely crystalline hafnia", "design": {"dopant": "Nb", "codopant": "Y", "share": 50}, "added_cations_1e14_per_cm2": {"Nb": 3.63, "Y": 3.63}, "method": "Learned potentials made this structure. NEP89 quenched the two films, and PET-MAD relaxed them, and then, with every mass set to 25 u, melted the middle of the stack at 5000 K, held it at 3200 K for 4.5 ps, cooled it to 1400 K in 9 ps and then to 100 K, and relaxed it. r²SCAN at 500 eV (PAW, Γ point, dipole correction) then relaxed it for up to 12 steps, towards 0.12 eV/Å. Atoms tagged 0 stayed where the potentials put them, and those tagged 2 moved as one body. The undoped stacks' and crystalline oxides' values were calculated beforehand in the DFT code, with the same PAW files. A threshold shift is the vacuum step of a blank, which is the same stack with a layer of HfO₂, less this stack's.", "check_against_measurements": "This method missed its check: for six elements, differences between mean shifts were 0.32 V off, where 0.25 was allowed and predicting no change gives 0.44. That supports a large change's direction, and not its size. The other quantities are unchecked. No measured shift was compared for Nb. Measured with Y alone, in other stacks: −0.14 V for 0.1 nm of its oxide, and −0.22 V for 0.7 nm (Zheng et al., IEEE Transactions on Electron Devices, 2022).", "limits": "There is no silicon channel, gate metal or fixed charge, and the layer was put at the interface by hand. The potentials have no explicit long-range electrostatics. PET-MAD's energies favour large dipoles more than r²SCAN's do, so it probably exaggerates differences between layers. The slab's free faces can set its gap. The melt's height is fixed by an assumed volume for each oxide, which the added thickness mostly repeats.", "note": "This is one small glass. Its step scatters from glass to glass by 0.6 to 1.2 V, depending on the layer, so only the mean of many is a prediction. A state's shares are as the DFT code divides it among the atoms, and another division would give other shares.", "zero_of_the_shifts": "The blank only adds HfO₂ to HfO₂, which should shift nothing, yet its vacuum step lies 0.26 ± 0.05 V from that of the stack with no layer, for an unknown cause. So the zero of these shifts is unsure by about that much, and those from the blank were mostly more negative than the measured ones. This layer's mean shift is negative from the blank and positive from the stack with no layer, so the calculation doesn't show which way it moves a threshold.", "threshold_shift_of_all_cells_V": {"mean": -0.158, "standard_error": 0.061, "cells": 126, "mean_from_the_stack_with_no_layer": 0.104}, "r2SCAN": {"vacuum_step_hafnia_less_silica_eV": -1.331, "slab_gap_eV": 3.734, "highest_filled_state_shares": {"O": 0.94, "Si": 0.0, "Hf": 0.05, "Nb": 0.01, "Y": 0.0}, "lowest_empty_state_shares": {"O": 0.34, "Si": 0.0, "Hf": 0.06, "Nb": 0.58, "Y": 0.01}, "threshold_shift_V": -0.228, "largest_force_left_eV_per_angstrom": 0.104, "dopants": {"Nb": {"effective_coordination_number": 4.29, "oxygen_bond_angstrom": 1.894, "share_of_its_oxygens_on_Si": 0.06, "share_of_its_oxygens_on_Hf": 0.72}, "Y": {"effective_coordination_number": 5.49, "oxygen_bond_angstrom": 2.263, "share_of_its_oxygens_on_Si": 0.44, "share_of_its_oxygens_on_Hf": 0.33}}, "Si_O_Si_bridges": 44, "oxygens_on_one_Si": 8, "O_O_bonds": 0}, "structure_from_the_learned_potentials": {"cell_angstrom": [10.5, 10.5, 30.0], "elements": "O O Si O O O O Si Si O O Si O O O Si O O Si Si Si O O Si O O O Si O O Si Si O O O O O Si Si O O O Si Si O O Si O O Si O O O O O O O O O Si O Si Si O O O O Si Si O O Si O Hf O Hf O Hf Hf O O Hf Hf O O O O Hf O O O O O O O Hf O Hf O Hf O Hf O O Hf O O Hf O O O Hf O Hf O O O O O Hf O O O Hf O O O O Hf Hf O Hf Hf Hf O O O Hf O O O O O Hf O Nb O O Y O O Y Nb O Nb O Y O O O O Nb Y O O O O O", "tags": "011101000101001110010010000011001100010010101110111010100001101011110111112211121121222211222112111112122111222222221111121112121221121222211222111111111111111111111111", "positions_angstrom": [[2.293, 9.936, 7.436], [7.683, 1.204, 10.433], [8.32, 7.76, 11.541], [5.791, 5.863, 11.118], [10.026, 10.475, 7.642], [10.066, 2.284, 13.918], [7.614, 9.796, 6.333], [3.198, 8.731, 6.842], [0.568, 2.601, 8.909], [4.521, 8.002, 11.931], [9.346, 1.275, 5.545], [5.511, 9.32, 12.024], [1.461, 1.271, 8.917], [9.196, 4.045, 5.676], [2.88, 2.73, 13.113], [6.877, 5.659, 9.899], [5.394, 10.383, 10.814], [6.15, 9.936, 8.488], [1.002, 10.329, 8.336], [5.89, 1.327, 13.816], [3.392, 6.002, 7.718], [3.493, 7.612, 7.995], [7.54, 1.369, 13.849], [0.441, 7.893, 6.042], [5.853, 1.203, 6.527], [0.282, 7.858, 7.683], [1.754, 5.787, 7.785], [6.083, 5.442, 6.984], [8.414, 3.134, 12.065], [0.673, 10.259, 12.317], [0.398, 6.431, 8.494], [9.341, 2.633, 6.465], [7.465, 4.121, 9.897], [3.947, 3.381, 10.809], [2.081, 8.043, 5.77], [0.166, 2.857, 7.367], [4.703, 9.292, 6.36], [2.972, 4.338, 9.978], [6.062, 10.117, 6.872], [10.09, 9.16, 5.46], [8.422, 6.515, 15.669], [6.029, 2.026, 8.987], [4.958, 6.427, 12.39], [9.2, 10.286, 6.236], [1.011, 9.415, 9.712], [1.554, 3.709, 9.561], [0.475, 9.14, 11.219], [9.614, 5.577, 7.898], [8.721, 7.047, 12.928], [4.155, 3.346, 12.413], [9.73, 2.656, 9.815], [6.267, 6.156, 8.427], [8.104, 10.016, 18.587], [4.55, 5.86, 6.517], [6.998, 8.618, 12.093], [10.116, 6.56, 5.53], [7.469, 5.895, 6.21], [5.995, 3.833, 6.988], [8.076, 2.392, 7.445], [6.34, 0.591, 9.69], [4.288, 4.969, 12.913], [9.087, 5.544, 6.321], [8.272, 2.777, 10.503], [3.85, 4.76, 8.688], [1.14, 7.764, 11.945], [2.638, 5.692, 10.863], [7.985, 6.768, 10.312], [1.191, 6.207, 11.427], [6.465, 2.39, 7.47], [5.474, 2.428, 12.671], [0.289, 6.34, 10.068], [8.515, 2.683, 13.61], [7.064, 8.599, 16.748], [7.858, 6.15, 20.353], [4.7, 0.557, 22.53], [8.192, 1.818, 24.109], [9.714, 6.653, 20.362], [1.184, 9.472, 19.917], [7.652, 4.775, 16.273], [6.438, 2.97, 24.538], [3.554, 6.997, 16.756], [4.745, 3.099, 16.641], [9.938, 4.404, 23.007], [6.456, 10.031, 20.819], [4.699, 5.806, 22.524], [9.945, 0.528, 24.483], [1.189, 0.562, 22.526], [4.694, 7.066, 24.106], [8.722, 2.118, 19.825], [0.58, 8.065, 16.058], [9.948, 8.219, 24.536], [8.195, 8.534, 22.723], [4.697, 8.533, 22.718], [6.509, 4.484, 20.8], [10.467, 8.592, 18.476], [4.693, 1.819, 24.109], [4.662, 4.12, 18.474], [1.283, 2.569, 20.511], [2.241, 9.621, 18.016], [1.773, 7.622, 17.604], [6.653, 7.564, 19.667], [1.19, 1.819, 24.108], [5.686, 4.987, 15.952], [1.189, 3.286, 22.716], [1.191, 7.07, 24.103], [1.943, 7.491, 19.738], [1.338, 3.686, 18.913], [7.332, 3.263, 19.035], [6.449, 0.528, 24.481], [4.692, 3.28, 22.714], [2.942, 5.777, 24.468], [9.945, 9.656, 23.01], [8.188, 5.812, 22.526], [2.941, 4.4, 23.004], [8.19, 3.285, 22.718], [1.184, 5.81, 22.523], [0.986, 0.961, 19.396], [3.304, 2.089, 20.548], [2.415, 6.431, 14.344], [8.311, 0.358, 20.446], [2.719, 4.54, 20.901], [2.942, 8.216, 24.534], [10.312, 4.112, 20.927], [4.588, 0.473, 20.373], [4.964, 9.942, 18.62], [6.443, 5.777, 24.482], [0.807, 5.886, 18.067], [6.442, 8.218, 24.54], [9.419, 9.127, 16.881], [6.448, 9.652, 23.012], [8.2, 0.561, 22.527], [0.965, 5.713, 20.17], [4.529, 3.76, 20.309], [6.441, 4.403, 23.008], [5.844, 2.094, 19.951], [9.94, 2.97, 24.536], [2.942, 0.527, 24.476], [8.194, 7.066, 24.11], [2.941, 2.968, 24.534], [0.316, 5.036, 15.586], [1.15, 2.611, 16.327], [1.194, 8.536, 22.712], [9.939, 5.778, 24.478], [2.945, 9.652, 23.009], [9.127, 9.174, 14.793], [6.512, 8.987, 18.487], [6.724, 2.918, 17.208], [2.991, 9.828, 20.881], [10.476, 6.823, 14.328], [5.404, 6.842, 13.946], [3.258, 4.22, 15.644], [7.318, 7.986, 14.508], [0.407, 4.086, 17.223], [8.068, 3.871, 14.589], [3.917, 5.97, 15.241], [0.64, 5.283, 12.625], [0.173, 0.214, 14.318], [9.154, 3.659, 17.429], [7.692, 5.228, 18.599], [3.454, 1.738, 17.479], [9.9, 9.771, 20.916], [1.901, 0.789, 17.044], [1.372, 3.699, 14.154], [2.16, 0.255, 15.359], [10.348, 0.298, 16.673], [5.498, 10.236, 13.399], [9.384, 8.822, 11.011], [5.217, 1.768, 15.187]]}, "structure_after_r2SCAN": {"cell_angstrom": [10.5, 10.5, 30.0], "elements": "O O Si O O O O Si Si O O Si O O O Si O O Si Si Si O O Si O O O Si O O Si Si O O O O O Si Si O O O Si Si O O Si O O Si O O O O O O O O O Si O Si Si O O O O Si Si O O Si O Hf O Hf O Hf Hf O O Hf Hf O O O O Hf O O O O O O O Hf O Hf O Hf O Hf O O Hf O O Hf O O O Hf O Hf O O O O O Hf O O O Hf O O O O Hf Hf O Hf Hf Hf O O O Hf O O O O O Hf O Nb O O Y O O Y Nb O Nb O Y O O O O Nb Y O O O O O", "tags": "011101000101001110010010000011001100010010101110111010100001101011110111112211121121222211222112111112122111222222221111121112121221121222211222111111111111111111111111", "positions_angstrom": [[2.293, 9.936, 7.436], [7.695, 1.2, 10.414], [8.364, 7.776, 11.486], [5.852, 5.875, 11.09], [10.026, 10.475, 7.642], [10.155, 2.28, 13.831], [7.614, 9.796, 6.333], [3.198, 8.731, 6.842], [0.568, 2.601, 8.909], [4.559, 7.999, 11.905], [9.346, 1.275, 5.545], [5.544, 9.319, 11.998], [1.461, 1.271, 8.917], [9.196, 4.045, 5.676], [2.971, 2.727, 13.123], [6.923, 5.666, 9.872], [5.395, 10.4, 10.81], [6.15, 9.936, 8.488], [1.002, 10.329, 8.336], [5.975, 1.325, 13.77], [3.392, 6.002, 7.718], [3.493, 7.612, 7.995], [7.621, 1.364, 13.802], [0.441, 7.893, 6.042], [5.853, 1.203, 6.527], [0.282, 7.858, 7.683], [1.754, 5.787, 7.785], [6.083, 5.442, 6.984], [8.437, 3.154, 12.032], [0.761, 10.284, 12.258], [0.398, 6.431, 8.494], [9.341, 2.633, 6.465], [7.492, 4.124, 9.859], [3.965, 3.376, 10.798], [2.081, 8.043, 5.77], [0.166, 2.857, 7.367], [4.703, 9.292, 6.36], [2.982, 4.33, 9.977], [6.062, 10.117, 6.872], [10.09, 9.16, 5.46], [8.533, 6.56, 15.573], [6.029, 2.026, 8.987], [5.026, 6.431, 12.36], [9.2, 10.286, 6.236], [1.055, 9.393, 9.684], [1.56, 3.704, 9.571], [0.519, 9.151, 11.19], [9.614, 5.577, 7.898], [8.768, 7.079, 12.876], [4.229, 3.34, 12.394], [9.737, 2.64, 9.807], [6.267, 6.156, 8.427], [8.274, 10.099, 18.479], [4.55, 5.86, 6.517], [7.036, 8.631, 12.012], [10.116, 6.56, 5.53], [7.469, 5.895, 6.21], [5.995, 3.833, 6.988], [8.076, 2.392, 7.445], [6.342, 0.594, 9.686], [4.385, 4.96, 12.884], [9.087, 5.544, 6.321], [8.278, 2.776, 10.48], [3.85, 4.76, 8.688], [1.172, 7.775, 11.921], [2.672, 5.695, 10.854], [8.039, 6.779, 10.259], [1.23, 6.219, 11.409], [6.465, 2.39, 7.47], [5.546, 2.41, 12.614], [0.307, 6.333, 10.066], [8.596, 2.674, 13.563], [7.196, 8.646, 16.689], [8.045, 6.229, 20.237], [4.873, 0.672, 22.42], [8.365, 1.934, 23.999], [9.89, 6.742, 20.247], [1.364, 9.534, 19.827], [7.772, 4.828, 16.198], [6.611, 3.085, 24.428], [3.705, 7.055, 16.686], [4.865, 3.162, 16.566], [10.111, 4.52, 22.897], [6.621, 10.129, 20.694], [4.872, 5.922, 22.415], [10.118, 0.644, 24.373], [1.362, 0.677, 22.416], [4.867, 7.182, 23.996], [8.892, 2.197, 19.735], [0.714, 8.117, 15.971], [10.121, 8.335, 24.426], [8.368, 8.65, 22.613], [4.87, 8.649, 22.608], [6.686, 4.581, 20.697], [10.638, 8.664, 18.391], [4.866, 1.934, 23.999], [4.784, 4.21, 18.376], [1.448, 2.637, 20.416], [2.413, 9.677, 17.936], [1.93, 7.691, 17.498], [6.852, 7.661, 19.6], [1.363, 1.935, 23.998], [5.811, 5.025, 15.859], [1.362, 3.401, 22.606], [1.364, 7.185, 23.993], [2.116, 7.565, 19.642], [1.477, 3.75, 18.821], [7.5, 3.344, 18.948], [6.622, 0.644, 24.371], [4.865, 3.396, 22.604], [3.114, 5.892, 24.358], [10.118, 9.772, 22.9], [8.361, 5.928, 22.416], [3.114, 4.515, 22.894], [8.362, 3.4, 22.608], [1.356, 5.925, 22.413], [1.176, 1.034, 19.284], [3.461, 2.198, 20.459], [2.566, 6.513, 14.252], [8.485, 0.438, 20.337], [2.886, 4.651, 20.792], [3.115, 8.332, 24.424], [10.467, 4.206, 20.827], [4.751, 0.586, 20.259], [5.125, 10.053, 18.516], [6.616, 5.892, 24.372], [0.988, 5.951, 17.967], [6.615, 8.334, 24.43], [9.565, 9.185, 16.821], [6.621, 9.767, 22.902], [8.373, 0.677, 22.418], [1.142, 5.793, 20.059], [4.694, 3.874, 20.211], [6.614, 4.519, 22.899], [5.996, 2.205, 19.854], [10.113, 3.086, 24.426], [3.115, 0.643, 24.367], [8.367, 7.182, 24.0], [3.114, 3.084, 24.424], [0.452, 5.099, 15.516], [1.268, 2.662, 16.259], [1.367, 8.652, 22.602], [10.112, 5.893, 24.368], [3.118, 9.768, 22.899], [9.26, 9.203, 14.729], [6.666, 9.084, 18.419], [6.844, 2.98, 17.151], [3.169, 9.926, 20.778], [10.553, 6.877, 14.266], [5.53, 6.858, 13.883], [3.358, 4.275, 15.599], [7.414, 8.06, 14.463], [0.539, 4.148, 17.147], [8.186, 3.866, 14.55], [4.032, 6.008, 15.176], [0.693, 5.303, 12.611], [0.31, 0.231, 14.266], [9.289, 3.711, 17.353], [7.84, 5.313, 18.482], [3.593, 1.8, 17.431], [10.078, 9.879, 20.811], [2.049, 0.845, 16.976], [1.43, 3.709, 14.092], [2.312, 0.314, 15.292], [10.504, 0.343, 16.596], [5.588, 10.223, 13.385], [9.428, 8.851, 10.976], [5.319, 1.79, 15.14]]}, "run_times": ["melt and quench of 2 cells with the learned potential PET-MAD, 64 runs (168 atoms): 2,430 to 6,181 s each on 4 vCPUs (AMD EPYC, Intel Xeon).", "r²SCAN relaxation, 128 runs (168 atoms): 105 to 1,023 s each on 16 vCPUs (AMD EPYC, Intel Xeon).", "HSE06 single point, 4 runs (168 atoms): 433 to 1,474 s each on 16 vCPUs (AMD EPYC, Intel Xeon)."]}